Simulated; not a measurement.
{"fragment": "CH3N(C)CH2CH2NCH", "formula": "C5H8N2", "face": "NiAl(110)", "about": "Part of a network of reactions for the thermal atomic layer deposition of NiAl on itself. The slab was cut from the crystal at rev-vdW-DF2's lattice (a = 2.881 Å), and is 6.2 Å thick, with its lowest 50% of atoms held and Al and Ni outermost. In rev-vdW-DF2 it had the lowest surface energy of 8 endings of 5 low-index faces that aren't polar, each in its smallest cell, at chemical potentials midway between those of the film's equilibria with its two neighbouring solids. In rev-vdW-DF2's tests of this slab with Cl, CO and an adatom, a finer k-mesh than the energies' moved an energy of adsorption by up to 0.02 eV (1.2%), a wider cell (where the site was the same) by 0.01 eV (1.1%), and more held layers by 0.04 eV (2.9%), where the percentages are of those energies' mean size.", "method": "Plane-wave PAW DFT. rev-vdW-DF2 made the structures and vibrations, from starts that learned potentials proposed, and r²SCAN+rVV10, optB88-vdW and RPBE are single points on those structures. optB88-vdW is close kin to rev-vdW-DF2, so their agreement shows little, and RPBE has no dispersion, so it binds large fragments too weakly. A star marks what is adsorbed. Each fragment is alone in its cell on a clean face, where a film that grows is crowded and rough. Energies are electronic, with no zero-point energy unless they say so. The slab is Al32Ni32, with its lowest 32 atoms held, in a cell of 0.94 nm² by 25 Å, with a dipole correction. Its k-mesh is 2×2 shifted for structures and 3×3 for energies, which are extrapolated from a Gaussian smearing of 0.2 eV. Each energy had a search for lower electronic states. rev-vdW-DF2's also tested for a magnet, and the other methods have spin only where it found one. Free molecules and solids were relaxed in rev-vdW-DF2 too, in cells and meshes of their own, and each method has one cutoff for them and the slab. Atoms count as bonded within 1.22 times the sum of their covalent radii plus 0.1 Å, and hollows of different stacking aren't told apart. Wavenumbers are with the slab held still, so by the reduced mass the stretch of a bond to one of its atoms is too low, by up to about half where that atom is much the lighter.", "search": "The learned potential PET-MAD relaxed 112 starts, which were made by docking it at random sites. It then tried 96 changes to the lowest. Another learned potential relaxed 144 more starts. DFT relaxed 5 of the proposed structures.", "known_errors": ["Against 9 binding energies of H, O and small molecules on Ru, Rh and Ir, derived from measurements, the mean absolute error was 0.33 eV (29% of the mean size) in rev-vdW-DF2, 0.49 (43%) in r²SCAN+rVV10, 0.33 (29%) in optB88-vdW and 0.29 (25%) in RPBE. In rev-vdW-DF2, all of them were too strong. RPBE's error is mostly that of NH₃ and two alkanes, which it binds too weakly or not at all. In rev-vdW-DF2, 7 differences between them of over 0.2 eV (0.61 on average) were 25% off, and 100% had the right sign. So rev-vdW-DF2 missed our pass mark (0.2 eV and 25%, with differences under 50% off and 85% right in sign). Trends between faces are barely tested. No measured case had a halogen, a precursor or a large ligand, or was on Mo or a compound.", "A random 75 early fragments were searched again, about three times as hard and from another seed. In rev-vdW-DF2 that found a state over 0.1 eV lower (3% of a mean formation energy) in 6 of them, by at most 0.8 eV. The larger ones among them had had about 50 to 65 starts on PET-MAD, where later ones have 112."], "first_starts_that_became_something_else_on_PET-MAD": {"cyclo[CH2CH2N(CH)CN(CH3)]*": 4, "cyclo[CCHNCH2CH2N(CH3)]*": 3, "CH3N(C)CH2CH2NC* + H*": 3, "cyclo[CCHN(CH3)CH2CH2N]*": 1}, "formation_energy_eV": {"reaction": "5 CH4(g) + 2 NH3(g) → CH3N(C)CH2CH2NCH* + 9 H2(g)", "rev-vdW-DF2": 6.16, "r²SCAN+rVV10": 6.75, "optB88-vdW": 6.14, "RPBE": 8.68, "range": "2.54 eV, 37% of their mean size (0.61 eV without RPBE)", "signs": "agree"}, "in_rev-vdW-DF2": {"bonded": "C to 2 Al and 2 Ni; N to 1 Al and 1 Ni; C to 1 Al and 2 Ni", "bonds_to_the_slab_Å": {"C1–Ni(s)": [1.93, 1.95], "C1–Al(s)": [2.21, 2.22], "N13–Al(s)": [1.92], "N13–Ni(s)": [2.11], "C14–Ni(s)": [1.97, 2.13], "C14–Al(s)": [2.31]}, "own_bonds_Å": {"C1–N2": 1.37, "N2–C3": 1.46, "N2–C7": 1.46, "C7–C10": 1.54, "C10–N13": 1.48, "N13–C14": 1.38}, "bader_charge_e": -1.96, "bader_charges_e": {"C1": -0.58, "N2": -1.05, "C3": 0.33, "C7": 0.33, "C10": 0.31, "N13": -1.3, "C14": -0.14}, "work_function_eV": {"clean": 4.89, "with_it": 3.53}, "d_band_centre_of_the_bonded_atoms_when_clean_eV": -1.53, "largest_move_of_a_slab_atom_Å": 0.23, "wavenumbers_cm-1": "83 107 140 169 200 229 260 290 317 326 380 404 467 512 593 646 766 791 835 937 1005 1013 1049 1080 1143 1175 1204 1213 1254 1306 1325 1337 1393 1411 1413 1422 1441 2873 2884 2910 2930 2948 2970 2980 3025", "poses_and_their_eV_above_it_on_the_structures_mesh": [["C to 2 Al and 2 Ni; N to 1 Al and 1 Ni; C to 1 Al and 2 Ni", 0.0], ["C to 2 Al and 2 Ni; N to 1 Al; C to 1 Ni", 0.07], ["C to 2 Al and 2 Ni; N to 1 Al; C to 1 Ni", 0.09], ["C to 1 Al and 2 Ni (×2); N to 1 Al and 1 Ni", 0.11]], "structure_Å": "C1 0.00 0.00 1.03; N2 -0.22 0.17 2.37; C3 -0.85 -0.87 3.17; H4 -0.47 -1.85 2.83; H5 -1.95 -0.88 3.04; H6 -0.61 -0.72 4.23; C7 -0.27 1.52 2.93; H8 0.02 1.49 3.99; H9 0.47 2.13 2.38; C10 -1.67 2.16 2.82; H11 -1.60 3.22 3.12; H12 -2.36 1.66 3.53; N13 -2.25 2.04 1.47; C14 -3.60 2.30 1.30; H15 -4.08 2.68 2.23; Al(s) -1.60 1.07 -0.05; Al(s) 1.61 -1.18 0.04; Ni(s) 0.87 1.28 -0.14; Ni(s) -0.93 -1.35 -0.03; Ni(s) -2.47 3.56 0.02; Al(s) -5.02 3.52 -0.05; Ni(s) -4.31 1.14 -0.12"}, "run_times": ["a search for a fragment's poses with the learned potential PET-MAD (79 atoms): 444 s on 16 vCPUs (AMD EPYC).", "relaxations with a learned potential, and not DFT (79 atoms): 23 s on one shared H100.", "rev-vdW-DF2 relaxation of a slab, 6 runs (64 to 79 atoms): 23 to 481 s each on 16 vCPUs (AMD EPYC, Intel Xeon).", "rev-vdW-DF2 single point on a slab, with a search for lower electronic states, 4 runs (64 to 79 atoms): 12 to 394 s each on 16 vCPUs (AMD EPYC, Intel Xeon).", "r²SCAN+rVV10 single point on a slab, with a search for lower electronic states, 2 runs (64 to 79 atoms): 68 to 115 s each on 16 vCPUs (AMD EPYC).", "optB88-vdW single point on a slab, with a search for lower electronic states, 2 runs (64 to 79 atoms): 25 to 27 s each on 16 vCPUs (AMD EPYC).", "RPBE single point on a slab, with a search for lower electronic states, 2 runs (64 to 79 atoms): 17 to 25 s each on 16 vCPUs (AMD EPYC).", "rev-vdW-DF2 force constants of an adsorbate by finite differences in the DFT code, 3 runs (79 atoms): 254 to 421 s each on 16 vCPUs (AMD EPYC, Intel Xeon)."]}